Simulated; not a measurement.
{"formula": "Ca2CuAl3", "space_group": "P6_3/mmc", "property": "relaxed structure and formation energy", "method": {"name": "r²SCAN", "program": "dft", "known_error": "On alloys and other crystals with few anions or none in our tests, it missed measured formation enthalpies by 0.05 eV per atom and volumes by 1.5% on average. Its competing phases and elements may have used one too. Put on one zero, their energies agreed within 0.13 meV per atom in nine of ten, but about one magnetic run in fifty ended in another state."}, "notes": ["A learned potential took the relaxation's first steps, and DFT finished it. No distortion of lower symmetry was looked for, except any that an order of spins or orbitals brings, so the crystal may be unstable against one.", "The hull is built from a list of measured and predicted phases of these elements, in the same method. Most of those were relaxed by a learned potential and then loosely by DFT, which in a few left the potential's cell as it was.", "In our tests the cohesive energies of 22 transition metals missed by 0.4 eV per atom on average, and a compound carries its elements' errors in proportion.", "The states at the Fermi level are averaged over about 0.1 eV.", "The formation energy is relative to fcc Ca, fcc Cu and fcc Al.", "Our list of phases has no other structure of this formula, so none was compared."], "structure": {"cell": {"a": 5.619, "c": 8.747}, "sites": [["Ca", "4f", "1/3", "2/3", 0.0616], ["Cu", "2a", 0, 0, 0], ["Al", "6h", 0.8359, 0.6718, 0.25]], "relaxed_in": "r²SCAN", "before_relaxation": {"source": "a calculated one from the Alexandria database", "space_group": "P6_3/mmc", "cell": {"a": 5.643, "c": 8.843}, "sites": [["Ca", "4f", "1/3", "2/3", 0.0618], ["Cu", "2a", 0, 0, 0], ["Al", "6h", 0.835, 0.67, 0.25]]}}, "values": {"formation_energy_eV_per_atom": -0.329, "energy_above_hull_meV_per_atom": 9, "cohesive_energy_eV_per_atom": 3.47, "band_gap_eV": 0.0, "states_at_fermi_level_per_eV_per_atom": 0.31, "unenhanced_sommerfeld_coefficient_mJ_per_K2_per_mol_of_atoms": 0.72, "density_g_per_cm3": 3.12, "volume_Å3_per_atom": 19.93, "magnetic_order": "none", "dimensions_of_bonding": 3, "is_polar": false, "nearest_neighbours_Å": {"Cu–Al": 2.71, "Ca–Al": 3.18}, "neighbours": {"Ca": "9 Al (3 at 3.18 and 6 at 3.26 Å), 3 Cu at 3.29 Å and 4 Ca (1 at 3.30 and 3 at 3.42 Å)", "Cu": "6 Al at 2.71 Å and 6 Ca at 3.29 Å [icosahedron]", "Al": "2 Cu at 2.71 Å, 4 Al (2 at 2.77 and 2 at 2.85 Å) and 6 Ca (2 at 3.18 and 4 at 3.26 Å) [icosahedron]"}, "lowest_mixture_of_other_formulas": [{"formula": "CaCuAl2", "space_group": "Cmcm", "share_of_atoms": 0.667, "formation_energy_eV_per_atom": -0.362, "structure_is_by_analogy": true}, {"formula": "Ca4Al5", "space_group": "P6_3/mmc", "share_of_atoms": 0.268, "formation_energy_eV_per_atom": -0.315, "structure_is_by_analogy": true}, {"formula": "Ca8Al3", "space_group": "P-1", "share_of_atoms": 0.066, "formation_energy_eV_per_atom": -0.185, "structure_is_from": "the Materials Project"}], "energy_above_that_mixture_meV_per_atom": 9}, "notes_on_the_results": {"notes": ["The relaxed crystal is itself among the listed phases, one from Alexandria.", "No moments survive from a start with parallel spins."]}, "run_times": {"relaxation_and_ground_state": ["The learned potential PET-MAD, first guess at the structure, which DFT may not use (12 atoms): 12 s on 4 vCPUs (Intel Xeon).", "r²SCAN single point, 4 runs (12 atoms): from 9 s (196 k-points, light settings) to 23 s (196 k-points, spin-polarised, light settings) on 4 vCPUs (AMD EPYC), summing to 61 s.", "r²SCAN relaxation, 2 runs (12 atoms): 5 s (245 k-points, 5 steps) and 11 s (486 k-points, 4 steps) on 16 vCPUs (AMD EPYC).", "r²SCAN single point with band energies (12 atoms, 245 k-points, bands at 95 k-points): 9 s on 16 vCPUs (AMD EPYC).", "Together these used 12 vCPU-minutes."]}}